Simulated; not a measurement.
{"formula": "SrFeTi(PO4)3", "space_group": "R3c", "property": "refractive index and optical absorption", "method": {"name": "r²SCAN+U by independent particles, moved to HSE06's gap, without excitons, local fields, phonons or spin–orbit coupling", "program": "dft", "known_error": "We have no test on magnets, and in our tests on 54 other crystals with direct gaps over 1.2 eV, it missed the refractive index measured below the gap by 3% on average."}, "notes": ["In a magnet one shift for all transitions is crude, and those within an ion's own shell, which colour many such crystals, are missing.", "The onsets share the error of HSE06's gap. In our tests on 44 magnetic insulators of 3d metals, HSE06 missed the measured gap, mostly an edge of absorption, by 0.7 eV on average, and was usually too wide.", "The remaining notes are on the crystal's structure and ground state.", "In our tests on oxides, the gap in r²SCAN with a U missed measured ones by 0.5 eV on average, and was about as often too wide as too narrow.", "r²SCAN+U can choose the wrong magnetic order, or give one to a crystal that really has none."], "values": {"refractive_index_at_long_wavelengths": 1.77, "electronic_permittivity": 3.13, "refractive_index_at_589_nm": 1.81, "refractive_index_at_589_nm_by_polarisation": {"across c": 1.8, "along c": 1.83}, "birefringence_at_long_wavelengths": 0.029, "birefringence_at_589_nm": 0.028, "abbe_number": 24, "onset_of_direct_absorption_at_1_per_μm_eV": 4.2, "onset_above_band_gap_eV": 0.15, "onset_of_direct_absorption_at_10_per_μm_eV": 4.35, "direct_absorption_at_589_nm_per_μm": 0, "efficiency_of_an_ideal_solar_cell_0.5_μm_thick_by_direct_absorption_percent": 0.0}, "structure": {"cell": {"a": 8.515, "c": 22.605}, "sites": [["Sr", "6a", 0, 0, 0.0006], ["Fe", "6a", 0, 0, 0.1483], ["Ti", "6a", 0, 0, 0.3493], ["P", "18b", -0.0011, 0.2881, 0.2478], ["O", "18b", 0.0386, 0.1935, 0.908], ["O", "18b", 0.0365, 0.2111, 0.1927], ["O", "18b", 0.1616, 0.4649, 0.9706], ["O", "18b", 0.1578, 0.4798, 0.2557]], "relaxed_in": "r²SCAN+U (U = 2.5 eV on Fe and 1.4 eV on Ti)", "starting_structure": "a calculated one from the Materials Project"}, "ground_state": {"method": "r²SCAN+U", "program": "dft", "energy_above_hull_meV_per_atom": 4, "magnetic_order": "antiferromagnetic"}, "notes_on_the_results": {"notes": ["Every transition is moved up by 1.16 eV, which makes the least direct gap 4.06 eV, as in HSE06. That is also its band gap, to within 0.02 eV.", "The transition across r²SCAN+U's least direct gap, at Γ, is forbidden or nearly so: its Kane energy 2|p|²/m is under 0.01 eV. No transition at that point up to 3.0 eV higher has a mean Kane energy of 1 eV.", "The polarisations' onsets lie close together: their spread, from where one reaches 1 per μm to where all do, is 0.01 eV.", "Up to 11 eV, the mean ε₂, smoothed, has peaks of 3.1 at 5.4 eV, 1.6 at 6.6 eV and 1.4 at 8.7 eV."]}, "run_times": {"this_property": ["HSE06 single point with band energies (36 atoms, 16 k-points, bands at 4 k-points, spin-polarised): 2.3 min on 16 vCPUs (AMD EPYC).", "r²SCAN+U single point with independent-particle optics, 2 runs (36 atoms, 108 k-points, spin-polarised): 2.2 min (1 k-point for the optics, 85 empty bands) and 58 min (134 empty bands) on 16 vCPUs (AMD EPYC).", "Together these used 17 vCPU-hours."]}}